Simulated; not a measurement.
{"formula": "CaTiIr", "space_group": "P4/nmm", "property": "magnetic moments under pressure", "method": {"name": "r²SCAN, from cells of slightly less and more volume with the shape and atoms relaxed, at 0 K", "program": "dft", "known_error": "In our tests of r²SCAN on three strongly magnetic metals, the net moment's fall with pressure was within 12% of the measured one in two of them, but three times too small in YFe₂, and in 29 crystals whose d ln m/d ln V was 1 or more, another meta-GGA found no magnetic order in half, and typically differed by a factor of two in the rest."}, "notes": ["The values leave out spin–orbit coupling."], "caution": "The crystal's structure or ground state is in some doubt; see the notes after the results.", "structure": {"origin_choice": 2, "cell": {"a": 4.28, "c": 7.248}, "sites": [["Ca", "2c", 0.25, 0.25, 0.3547], ["Ti", "2a", 0.75, 0.25, 0], ["Ir", "2c", 0.25, 0.25, 0.8161]], "relaxed_in": "r²SCAN", "starting_structure": "a calculated one from the Alexandria database"}, "values": {"log_moment_slope_with_log_volume": null, "hydrostatic_bulk_modulus_GPa": null}, "ground_state": {"method": "r²SCAN", "program": "dft", "energy_above_hull_meV_per_atom": 24, "magnetic_order": "ferromagnetic", "kind_of_order_is_decided_in_this_method": false}, "notes_on_the_results": {"notes": ["Under pressure the cell's shape doesn't follow smoothly, so the numbers that follow may be far off, and don't count as results. With 2% less and more volume (steps of 0.02 in ln V), and the shape and atoms relaxed, in the same magnetic order, the pressure changes by +1.35 and −1.11 GPa, which is a bulk modulus of 61.7 GPa. Each 1% of volume changes a by 0.06% and c by 0.87%. The moments are lost when stretched, so no slope is given. From the squeezed cell to the stretched one, the integral of the spin density's size is 0.144, 0.093 and 0.000 μB per atom.", "The remaining notes are on the crystal's structure and ground state.", "The magnetic order is undecided, since the lowest states are too close to rank with confidence. DFT often gives a metal weak moments that the real one lacks, so this one's may not be real."]}, "run_times": {"this_property": ["r²SCAN relaxation in a fixed cell, 10 runs (6 atoms, 640 k-points, spin-polarised): from 15 s (2 steps) to 44 s (4 steps) on 16 vCPUs (AMD EPYC), summing to 4.0 min."]}}